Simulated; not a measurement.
{"formula": "Fe2IrB", "space_group": "Cmcm", "property": "magnetocrystalline anisotropy and orbital moments", "method": {"name": "r²SCAN with spin–orbit coupling, in the projected form, by second variation, summed by tetrahedra, without the spins' canting", "program": "dft", "known_error": "On 20 ferromagnetic metals in our tests, given their measured structures and orders, it had the measured easy direction for 16 and the anisotropy constant within a factor of two for 10, but another order can reverse its sign. r²SCAN has no unique form for spins that can tilt. On 60 random magnets with small cells, in the DFT code but with smearing, older PAW data and coarser k-meshes, the spin–orbit part in its multicollinear form, which we trust less, differed from the projected form's by a median of 21%, and had the other sign for 6."}, "notes": ["The anisotropy field is 2K/M, the magnetic hardness is √(K/μ₀M²), and the bound on the energy product is for a coercivity as large as that field.", "With so heavy an element, second variation can be a third off a self-consistent result.", "The anisotropy is for 0 K, and includes the dipolar energy. We haven't tested the orbital moments against measurements.", "The remaining notes are on the crystal's structure and ground state.", "r²SCAN puts the magnetic metals Cr, Fe and Co too low in energy beside many of their compounds, so one that has been made can seem unstable, most of all where that element is among its competing phases.", "r²SCAN can give a metal moments that are too large, or that the real one lacks, and can choose the wrong order."], "values": {"anisotropy_constant_MJ_per_m3": 9.72, "anisotropy_energy_meV_per_magnetic_atom": 1.3, "easy_axis": "c", "hard_axis": "a", "direction_is_clear_of_the_k_point_error": true, "anisotropy_field_T": 16, "magnetic_hardness_parameter": 2.3, "bound_on_the_energy_product_kJ_per_m3": 458, "spin_magnetisation_T": 1.52, "orbital_moments_μB": {"spins along c": {"Fe": 0.07, "Ir": 0.064}, "spins along b": {"Fe": 0.066, "Ir": 0.062}}}, "structure": {"cell": {"a": 2.843, "b": 8.631, "c": 7.011}, "sites": [["Fe", "8f", 0, 0.1435, 0.0608], ["Ir", "4c", 0, 0.4317, 0.25], ["B", "4c", 0, 0.7418, 0.25]], "relaxed_in": "r²SCAN", "starting_structure": "a calculated one from the Alexandria database"}, "ground_state": {"method": "r²SCAN", "program": "dft", "energy_above_hull_meV_per_atom": 50, "magnetic_order": "ferromagnetic"}, "notes_on_the_results": {"notes": ["Spin–orbit coupling is added to the collinear state by second variation. In r²SCAN the spin moments within atomic spheres are Fe 2.64, Ir 0.44, B −0.16 μB. The magnetic atoms are taken to be those of Fe.", "The easiest direction is c. Spins along b cost 1.30 meV per magnetic atom more, and along a, the hardest, 1.97. The barrier between the first two is K = 9.72 MJ/m³, to within about 0.25 from the k-points and how they are summed.", "In meV per magnetic atom, the energy along b less that along c is made of +1.29 from spin–orbit coupling in second variation with smearing, +0.03 from removing the smearing and −0.02 from the dipolar fields between the atoms (without a sample's shape). Half the change in each element's spin–orbit energy is Fe +0.02, Ir +1.27, B +0.00. That splits what two elements cause together equally between them, and would add up to the first part if second order were exact.", "Orbital moments are means over a site's atoms, projected on orthogonalised (Löwdin) atomic orbitals, in second variation, and positive where parallel to the atom's spin.", "The dipolar part is summed over the spin density of the run without spin–orbit coupling. It leaves out each atom's field on itself, taking an atom to be all the points that lie nearest to it.", "In its projected form, r²SCAN sees the spin density only along the direction that is being tested, so a tilt of the spins away from that direction has no exchange field. Symmetry lets the spins cant when they lie along some of these directions. The projected form leaves out the energy of that canting, which can exceed the whole anisotropy, and reverse its sign.", "The finest k-mesh has 5,184 points. The directions' energies are summed on it by tetrahedra, which have no smearing but converge more slowly with the k-mesh. The density, the spin and orbital moments and the elements' shares have a Gaussian smearing of 0.1 eV. The PAW data and the cutoff, of 627 eV, are the defaults of the DFT code."]}, "run_times": {"this_property": ["r²SCAN single point (8 atoms, 648 k-points, spin-polarised): 31 s on 4 vCPUs (Intel Xeon).", "NumPy and SciPy, dipolar sum over the spin density: 4 s on 4 vCPUs (Intel Xeon).", "r²SCAN single point with force-theorem magnetic anisotropy, continued from the converged state (8 atoms, 648 k-points, 5,184-point k-mesh for the non-self-consistent bands, spin-polarised): 4.1 min on 4 vCPUs (Intel Xeon).", "Together these used 19 vCPU-minutes."]}}